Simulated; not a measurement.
{"property": "XPS core-level shifts at a defect", "host": "wurtzite AlN", "formula": "AlN", "space_group": "P6_3mc", "defect": "Li on a site of Al next to O on a site of N", "symbol": "Li_Al–O_N(-1)", "charge": -1, "series": ["Core-level shifts of O in wurtzite AlN", "Core-level shifts of Li in wurtzite AlN", "Core-level shifts of the host's atoms around a guest on a site of Al next to O on a site of N in wurtzite AlN"], "method": "Every value is calculated by DFT, and not measured, in the plane-wave PAW program VASP 6.6.1. The cell has 160 sites, on a lattice from r²SCAN in our DFT code, with one mean-value k-point, a cutoff of 410 eV and the PAW files Al_GW, Li_GW, N and O. The start is the lowest state of this charge in an earlier search of many sites, shapes and spins, in r²SCAN and HSE06. Its relaxation is in the meta-GGA r²SCAN, as a closed shell. That state's bonds, charges and core levels are used to choose at most three atoms, within 5.5 Å of the defect. On that structure, r²SCAN, the screened hybrid HSE06 and the GGA PBEsol give each one's binding energy as the difference of two total energies (ΔSCF), without and with a whole core hole. Its electron leaves the cell, the valence electrons relax, and the atoms and the other core electrons are held. The hole has no spin, and there is no spin–orbit coupling. Such an energy holds a constant of the PAW file, so only its shift is given, from a reference in the same supercell. Our own code aligns each cell with the perfect one by its far atoms' core levels, and takes out the potential of a charged defect's images, as Kumagai and Oba's point charges (Phys. Rev. B 89, 195205) in the crystal's calculated static permittivity. Bader charges are from critic2, with the smooth valence density summed in the whole density's basins, so they can differ from all-electron ones. The warm-ups start from neutral atoms' density, which in a charged cell draws a harmless warning from VASP's mixer (BRMIX).", "definitions": "A positive shift is to a higher binding energy. It's that between two peaks of one sample, with one Fermi level, in the limit of few defects. A defect that moves the Fermi level also moves all the peaks together, which isn't counted. A charged defect's own potential is counted, with no screening by free carriers or by a nearby defect of the other sign. The initial-state part is from the Kohn–Sham core level in the ground state, and the screening part is the rest, which is negative where the electrons screen the hole better than at the reference. The final state is the one that an SCF with a closed shell reached, and there are no satellites, widths or intensities. Few atoms lie beside a dilute defect, so a shift doesn't show that its peak could be seen. A small v is a vacancy.", "lab_check": "This method missed its lab check, whose mark was a mean miss of 25%. On 36 shifts of a host's atom with one or two known bonds changed, r²SCAN's mean miss was 0.63 eV, or 56% of the measured shifts' mean size (59% in HSE06 and 52% in PBEsol). Of the 34 that were measured at 0.3 eV or more, it gave 33 the right sign and 1 almost no shift, but it gave the smaller shift of Si–H in silicon the wrong sign. All are lines of O, C, Si, Ge or As, so no metal's line was checked, and none was measured at a lone defect in a bulk crystal. They are of the same bond at a surface, at an interface or in a film, where its strain, screening and charge differ. Our shift was too large in 13 of the 14 where our defect was charged (mostly O–H), and too small in 15 of the 22 where it was neutral. On 6 shifts between two forms of a guest, mostly in heavily doped or implanted samples, r²SCAN's mean miss was 2.55 eV (89%), with every sign right. Most of that miss is from two shifts in SiO₂ between forms of opposite charge, which it made about 2.5 times too large.", "known_error": "In our tests in r²SCAN, a cell about twice as large moved 35 shifts at 16 charged defects by a mean 0.02 eV (1.5% of their mean size) and at most 0.08, and 12 shifts at 6 neutral ones by a mean 0.04 eV (6%) and at most 0.15, at a deep defect in silicon. A cutoff of 600 eV with harder PAW files for the light elements moved 20 shifts by a mean 0.01 eV (0.7%). Like atoms' core levels in the perfect cells differ by up to 0.04 eV, and mostly by under 0.01, so a shift of under 0.1 eV means little. Searching 61 defects again, with three times the random moves, found a lower state at 7 of their 183 stable charges (4%).", "notes": ["In our tests on a few gas molecules, the frozen core of this PAW file for Al put two Al 2p shifts a mean 0.15 eV (12%) off all-electron ΔSCF's in PySCF."], "lines": [{"line": "O 1s", "atom": "O1", "which": "the defect's own O", "neighbours_in_r²SCAN": "3 Al at 1.85 to 1.86 Å and 1 Li at 2.18 Å", "Bader_charge_in_r²SCAN_e": -1.71, "against": "the line of O_N(+1) in the same crystal", "shift_eV": {"r²SCAN": -1.74, "HSE06": -1.75, "PBEsol": -1.68}, "agreement_between_methods": "The three methods agree on the sign. They span 0.07 eV, or 4% of their mean size.", "parts_in_r²SCAN_eV": {"initial_state": -1.95, "screening": 0.21}, "alignment_and_images_included_in_r²SCAN_eV": -0.9, "reference_sites_in_r²SCAN": [{"neighbours": "4 Al at 1.95 to 1.98 Å", "Bader_charge_e": -1.74}]}, {"line": "Li 1s", "atom": "Li2", "which": "the defect's own Li", "neighbours_in_r²SCAN": "3 N at 1.98 to 2.01 Å and 1 O at 2.18 Å", "Bader_charge_in_r²SCAN_e": 0.83, "against": "the line of Li_Al(-2) in the same crystal", "shift_eV": {"r²SCAN": 1.1, "HSE06": 1.12, "PBEsol": 1.06}, "agreement_between_methods": "The three methods agree on the sign. They span 0.06 eV, or 5% of their mean size.", "parts_in_r²SCAN_eV": {"initial_state": 1.01, "screening": 0.09}, "alignment_and_images_included_in_r²SCAN_eV": 0.42, "reference_sites_in_r²SCAN": [{"neighbours": "4 N at 2.02 to 2.06 Å", "Bader_charge_e": 0.83}]}, {"line": "Al 2p", "atom": "Al3", "which": "the Al whose bonds the defect changes most, or one of several such, which is on or near a site of its own, 1.8 Å from the nearest part of the defect", "neighbours_in_r²SCAN": "1 O at 1.85 Å and 3 N at 1.87 to 1.88 Å", "Bader_charge_in_r²SCAN_e": 2.41, "against": "the line of Al in the perfect crystal", "shift_eV": {"r²SCAN": 0.18, "HSE06": 0.18, "PBEsol": 0.14}, "agreement_between_methods": "The three methods agree on the sign. They span 0.04 eV, or 24% of their mean size.", "parts_in_r²SCAN_eV": {"initial_state": 0.08, "screening": 0.1}, "alignment_and_images_included_in_r²SCAN_eV": -0.48, "reference_sites_in_r²SCAN": [{"neighbours": "4 N at 1.89 to 1.90 Å", "Bader_charge_e": 2.4}]}], "structure_in_r²SCAN": {"shape": "One O lies on a 4-fold site of N, with 3 Al at 1.85 to 1.86 Å and 1 Li at 2.18 Å. One Li lies on a 4-fold site of Al, with 3 N at 1.98 to 2.01 Å and 1 O at 2.18 Å. Those two atoms are 2.18 Å apart.", "largest_force_eV_per_Å": 0.03, "triplet_above_the_closed_shell_at_this_structure_and_k_point_eV": 5.23, "nearest_and_most_shifted_atoms": {"columns": "atom, x, y and z (Å from the defect's middle), Bader charge (e), and initial-state shift (eV; Al 2p, Li 1s, N 1s and O 1s) from its own site in the perfect crystal, or for one of the defect's own atoms from its reference", "rows": ["O1 0.894 -0.517 -0.348 -1.71 -1.95", "Li2 -0.894 0.517 0.348 +0.83 +1.01", "Al3 0.731 -2.233 0.316 +2.41 +0.08", "Al4 2.296 0.486 0.317 +2.41 +0.07", "Al5 0.724 -0.417 -2.197 +2.41 +0.05", "N6 -2.480 -0.481 -0.302 -2.35 -1.59", "N7 -0.824 2.392 -0.303 -2.35 -1.60", "N8 -0.820 0.474 2.361 -2.35 -1.47", "N9 3.831 -0.418 -0.274 -2.40 -0.27", "N10 2.284 -3.111 -0.275 -2.40 -0.24", "N11 0.726 -2.211 -2.756 -2.40 -0.21", "N12 2.277 0.476 -2.756 -2.40 -0.22", "Al13 -0.829 2.251 2.791 +2.40 -0.76", "Al14 -2.363 -0.406 2.791 +2.40 -0.75", "Al15 -3.912 0.467 0.312 +2.40 -0.79", "Al16 -2.360 3.159 0.313 +2.40 -0.80", "Al17 -2.395 -2.185 0.315 +2.40 -0.78", "Al18 0.694 3.170 0.315 +2.40 -0.79"]}, "references": {"Li_Al(-2)": "One Li lies on a 4-fold site of Al, with 4 N at 2.02 to 2.06 Å.", "O_N(+1)": "One O lies on a 4-fold site of N, with 4 Al at 1.95 to 1.98 Å."}, "primitive_cell_Å": ["3.1071 0.0000 0.0000", "-1.5536 2.6908 0.0000", "0.0000 0.0000 4.9789"], "supercell_matrix": [[-4, 0, 0], [1, -2, 2], [2, 5, 0]], "nearest_image_Å": 12.4}, "run_times": ["r²SCAN relaxation in VASP, with core levels and a triplet's single point, 3 runs (160 atoms): 496 to 630 s each on 16 vCPUs (AMD EPYC).", "r²SCAN relaxation of the perfect cell in VASP, with core levels (160 atoms): 205 s on 16 vCPUs (AMD EPYC).", "r²SCAN single point in VASP, and its Bader charges in critic2, 4 runs (160 atoms): 228 to 417 s each on 16 vCPUs (AMD EPYC).", "r²SCAN single points without a core hole and with each, in VASP, from a semilocal warm-up, 5 runs (160 atoms): 252 to 612 s each on 16 vCPUs (AMD EPYC, Intel Xeon).", "HSE06 single point without a core hole, in VASP, from a semilocal warm-up, 4 runs (160 atoms): 359 to 627 s each on 16 vCPUs (AMD EPYC, Intel Xeon).", "HSE06 single point with a core hole, in VASP, from a semilocal warm-up, 7 runs (160 atoms): 365 to 806 s each on 16 vCPUs (AMD EPYC, Intel Xeon).", "PBEsol single points without a core hole and with each, in VASP, from a semilocal warm-up, 5 runs (160 atoms): 89 to 237 s each on 16 vCPUs (AMD EPYC, Intel Xeon).", "PBEsol single point without a core hole, in VASP, from a semilocal warm-up (160 atoms): 59 s on 16 vCPUs (Intel Xeon)."]}